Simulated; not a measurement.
{"step": "RhCl(CO)2* → RhCl(CO)* + CO*", "covered_by": "H*, 12 in the cell, or 11.2 a nm²", "face": "Rh(211)", "about": "Part of a network of reactions for the thermal atomic layer deposition of Rh on itself. The slab was cut from the crystal at rev-vdW-DF2's lattice (a = 3.811 Å), and is 8.4 Å thick, with its lowest 50% of atoms held. It has (111) terraces three atoms wide, between (100) steps. In rev-vdW-DF2's tests of this slab with Cl, CO and an adatom, a finer k-mesh than the energies' moved an energy of adsorption by up to 0.02 eV (1.3%), a wider cell (where the site was the same) by 0.006 eV (0.4%), and more held layers by 0.03 eV (1.7%), where the percentages are of those energies' mean size. The clean slab has no moment in rev-vdW-DF2, but r²SCAN+rVV10 has a magnetic state that is 2 meV an atom lower, which isn't used.", "method": "Plane-wave PAW DFT in our DFT code. rev-vdW-DF2 made the structures and vibrations, from starts that learned potentials proposed, and r²SCAN+rVV10, optB88-vdW and RPBE are single points on those structures. optB88-vdW is close kin to rev-vdW-DF2, so their agreement shows little. RPBE has no dispersion, so it binds large fragments too weakly, to the slab and to each other. A star marks what is adsorbed. Energies are electronic, with no zero-point energy unless they say so. PET-MAD ran with D3 dispersion. The slab is Rh72, with its lowest 36 atoms held, in a cell of 1.07 nm² by 25 Å, with a dipole correction. Its k-mesh is 2×2 shifted for structures and 3×3 for energies, which are extrapolated from a Gaussian smearing of 0.2 eV. Each energy had a search for lower electronic states. rev-vdW-DF2's also tested for a magnet, and the other methods have spin only where it found one. In a bond or a structure the slab's atoms are marked (s) and the layer's (l), and z is from the slab's highest atom under the layer alone. Atoms count as bonded within 1.22 times the sum of their covalent radii plus 0.1 Å, and hollows of different stacking aren't told apart. Wavenumbers are with the slab held still, so by the reduced mass the stretch of a bond to one of its atoms is too low, by up to about half where that atom is much the lighter. The layer is held still too, so the stretch of a heavy atom's bond to one of its light atoms can be several times too low. The layer's copies are spectators, and whatever the equation names is added to them. Every structure has that same count, which stay whole on the slab but are arranged anew, and its energy is taken against the layer alone, as its own search arranged it, which needn't be the lowest way. What is added can squeeze the spectators into the rest of a small cell, which can cost more than on a wide face at this coverage. Only a metal atom that is added, bare or in a complex, may bond to spectators, and not if one of its ligands is their like. Any other bond to one counts as another species, and so as another step. Whether such a layer would form, or last at a process's temperature, isn't tested here. Each reactant and product is at its lowest found, in a cell of its own with the whole layer. But RhCl(CO)2* was sought by landing the free molecule, so a lower form may lie behind a barrier. A path may pass through such a form, and the values still count from the given one.", "the_layer_alone_in_rev-vdW-DF2": {"copies_by_their_bonds": {"H to 2 Rh": 7, "H to 3 Rh": 5}}, "search": "The learned potential PET-MAD began 18 scans and 40 guesses with the bonds half made, tried tops in 64 further arrangements of the spectators, and refined the lowest. DFT tried 3 of its lowest paths, and a lower one may exist. Moves between sites, of the spectators too, are taken to be faster than the step.", "known_errors": ["Against 15 barriers of small molecules on Ru, Rh, Ir and NiAl, derived from measurements (three are those of functionals that match molecular beams, one of them RPBE), the mean absolute error was 0.41 eV (46% of the mean size) in rev-vdW-DF2, 0.50 (55%) in r²SCAN+rVV10, 0.35 (39%) in optB88-vdW and 0.16 (18%) in RPBE. On average rev-vdW-DF2 put the 7 from the gas 0.56 eV (77%) too low, the 5 splittings on the surface 0.29 eV (31%) too low and the 3 recombinations 0.28 eV (22%) too high. In rev-vdW-DF2, 29 differences between them of over 0.2 eV (0.87 on average) were 58% off, and 86% had the right sign. So rev-vdW-DF2 missed our pass mark (0.2 eV and 25%, with differences under 50% off and 85% right in sign). RPBE met it. Trends between faces are barely tested. No measured case had a halogen, a precursor or a large ligand, or was on Mo or a silicide.", "In all 26 whole reactions that were checked against tabulated enthalpies (of metal halides, carbonyls and RuO₄), all four methods put the way from the gaseous precursor to the film too far uphill, by a mean 1.6 to 1.9 eV a molecule (47% to 57% of the mean size). Their spread doesn't show this error, and how it's shared among the steps is unknown.", "That check is of clean faces. Among spectators only two values were checked, water's binding among O on Ru and CO's barrier to burning among O on Rh (with 0.44 of a layer, against the measured 0.5), and the mean absolute error was 0.18 eV (20% of the mean size) in rev-vdW-DF2, 0.33 (37%) in r²SCAN+rVV10, 0.18 (21%) in optB88-vdW and 0.27 (30%) in RPBE. These are too few for a pass.", "A lower arrangement may exist. A fragment that is no step's reactant has seldom had such a start.", "Of 161 random states and tops on covered faces, a search twice as long from another seed found one lower by over 0.1 eV for 29 (18%), by 1.12 eV at most, and only a higher one for 25. It found one for 1 of the 2 that had none.", "In 14 random cases with no spin in the narrower cells, VASP's r²SCAN+rVV10 gave the saddles' heights over their two ends within 0.008 eV of this program's on average (1.0% of their mean size), and 0.04 eV at worst."], "outcome": "The top is a saddle that was converged on DFT's forces, with a negative curvature along its mode. DFT relaxations from its two sides gave the structures before and after it. Those could stop at 0.05 eV/Å, so either may be a shelf and no true minimum.", "top_above_the_reactants_eV": {"covered": {"rev-vdW-DF2": 0.3, "r²SCAN+rVV10": 0.23, "optB88-vdW": 0.39, "RPBE": 0.33, "range": "0.16 eV, 51% of their mean size (0.16 eV without RPBE)"}, "clean": {"rev-vdW-DF2": 0.04, "r²SCAN+rVV10": 0.05, "optB88-vdW": 0.01, "RPBE": 0.01}}, "top_above_the_free_molecule_eV": {"covered": {"rev-vdW-DF2": -3.49, "r²SCAN+rVV10": -4.0, "optB88-vdW": -3.31, "RPBE": -1.64, "range": "2.36 eV, 76% of their mean size (0.69 eV without RPBE)", "signs": "agree"}, "clean": {"rev-vdW-DF2": -4.34, "r²SCAN+rVV10": -4.88, "optB88-vdW": -4.27, "RPBE": -2.62}}, "rise_of_the_top_from_the_clean_face_eV": {"rev-vdW-DF2": 0.86, "r²SCAN+rVV10": 0.88, "optB88-vdW": 0.96, "RPBE": 0.98, "range": "0.12 eV, 13% of their mean size (0.10 eV without RPBE)", "signs": "agree"}, "rates": {"about": "By transition-state theory, at kT/h over the highest in free energy of the top and the two sides, with no tunnelling, diffusion or count of equivalent paths. Where two fragments meet, a constant is per site, and is to be multiplied by both coverages. The adsorbate's atoms vibrate harmonically on a rigid slab, with imaginary modes and those under 50 cm⁻¹ raised to that, which understates the entropy of what is loosely bound. They leave out the layer's own vibrations and the entropy of its arrangements. The products apart have no energy here, so no rise to them is counted.", "°C": [200, 300, 400], "forward": {"rev-vdW-DF2_zero_point_change_to_the_top_eV": -0.01, "rev-vdW-DF2_prefactor_over_the_top_at_300_°C_per_s": "3.9e+12", "log10_rate_constant_per_s": {"rev-vdW-DF2": [9.6, 10.1, 10.5], "r²SCAN+rVV10": [10.2, 10.7, 11.0], "optB88-vdW": [8.6, 9.3, 9.8], "RPBE": [9.2, 9.8, 10.3], "range": [1.6, 1.4, 1.2], "range_without_RPBE": [1.6, 1.4, 1.2]}}, "from_the_gas": {"about": "Of an ideal gas that is trapped at every collision, and then either leaves or takes this step, on 15 sites a nm². It assumes a free way to where the path begins, which may be a ready hole in the layer, so the real chance may be orders of magnitude lower.", "collisions_per_site_and_s_at_10_Pa": [5800.0, 5300.0, 4900.0], "log10_chance_per_collision_if_the_way_in_is_free": {"rev-vdW-DF2": [0.0, 0.0, 0.0], "r²SCAN+rVV10": [0.0, 0.0, 0.0], "optB88-vdW": [0.0, 0.0, 0.0], "RPBE": [0.0, 0.0, 0.0], "range": [0.0, 0.0, 0.0], "range_without_RPBE": [0.0, 0.0, 0.0]}}}, "in_rev-vdW-DF2": {"apart": {"RhCl(CO)2*": "Rh to 5 Rh; C to 2 Rh; Cl to 1 Rh"}, "along_the_path": {"before": {"eV_against_the_top_on_the_structures_mesh": -0.03, "parting_Rh1–C2_Å": 2.1, "bonded": "Rh to 5 Rh; C to 1 Rh (×2); Cl to 1 Rh"}, "top": {"eV_against_the_top_on_the_structures_mesh": 0.0, "parting_Rh1–C2_Å": 2.43, "bonded": "Rh to 5 Rh; C to 1 Rh (×2); Cl to 1 Rh"}, "after": {"eV_against_the_top_on_the_structures_mesh": -0.32, "parting_Rh1–C2_Å": 3.33, "bonded": "Rh to 5 Rh; C to 2 Rh; C to 1 Rh; Cl to 1 Rh"}}, "at_the_top": {"bonds_to_the_slab_Å": {"Rh1–Rh(s)": [2.63, 2.69, 2.73, 2.73, 2.79], "C2–Rh(s)": [1.88], "C4–Rh(s)": [1.94], "Cl6–Rh(s)": [2.44]}, "own_bonds_Å": {"Rh1–C2": 2.43, "C2–O3": 1.16, "Rh1–C4": 2.03, "C4–O5": 1.18, "Rh1–Cl6": 2.34}, "bader_charge_e": -0.47, "bader_charges_e": {"Rh1": 0.3, "C2": 0.92, "O3": -1.08, "C4": 0.82, "O5": -1.06, "Cl6": -0.37}, "work_function_eV": {"the_layer_alone": 5.63, "with_it": 5.87}, "wavenumbers_cm-1": "110i 48 62 73 98 106 147 185 197 240 267 346 368 376 386 416 1816 1935", "to_the_nearest_spectators_Å": ["C2–H(l) 2.68", "Cl6–H(l) 2.79", "Rh1–H(l) 3.01"], "structure_Å": "Rh1 0.00 0.00 0.87; C2 -2.16 -0.42 1.89; O3 -2.33 -0.26 3.03; C4 0.69 -1.77 1.59; O5 1.35 -1.91 2.56; Cl6 -0.40 2.22 1.52; Rh(s) -0.93 0.77 -1.54; Rh(s) 1.13 -0.93 -1.50; Rh(s) 1.48 1.60 -0.77; Rh(s) -0.17 -2.60 0.06; Rh(s) -2.35 -0.86 0.08; Rh(s) -0.59 3.26 -0.68; H(l) -3.45 -2.28 0.46; H(l) -1.42 4.58 0.46; H(l) 2.77 1.08 0.46"}}, "doubts": ["The barrier to getting through the layer from the gas has no estimate here, and may be what limits this step.", "Some of these results are doubtful; see the notes after them."], "notes_on_the_results": {"doubts": ["In rev-vdW-DF2 2 of 5 starts of RhCl(CO)2* on the clean face didn't stay as they were. The lowest of those became Rh(CO)2* + Cl*, 0.30 eV below the given state, which may be short-lived.", "On PET-MAD 28 of 112 starts of RhCl(CO)2* on the clean face broke up, so it may split as it lands. Its state is only the lowest that stayed whole."]}, "run_times": ["a search for a fragment's layers with the learned potential PET-MAD (97 atoms): 1,829 s on 16 vCPUs (AMD EPYC).", "anneals by molecular dynamics, and relaxations with a learned potential, and not DFT (84 atoms): 124 s on one shared H100.", "relaxations with a learned potential, and not DFT (84 atoms): 1 s on one shared H100.", "rev-vdW-DF2 relaxation of a slab in our DFT code, 4 runs (84 atoms): 59 to 122 s each on 16 vCPUs (AMD EPYC, Intel Xeon).", "rev-vdW-DF2 single point on a slab in our DFT code, with a search for lower electronic states, 4 runs (84 to 90 atoms): 47 to 952 s each on 16 vCPUs (AMD EPYC, Intel Xeon).", "a search for a fragment's poses with the learned potential PET-MAD (78 atoms): 1,270 s on 16 vCPUs (AMD EPYC).", "a search for a step's saddles with the learned potential PET-MAD, 2 runs (78 to 90 atoms): 1,252 to 1,260 s each on 16 vCPUs (AMD EPYC).", "a search for a fragment's poses among spectators with the learned potential PET-MAD (90 atoms): 806 s on 16 vCPUs (Intel Xeon).", "rev-vdW-DF2 search for a saddle and its ends in our DFT code, with the learned potential PET-MAD choosing the steps (90 atoms): 1,152 s on 16 vCPUs (Intel Xeon).", "r²SCAN+rVV10 single point on a slab in our DFT code, with a search for lower electronic states, 2 runs (84 to 90 atoms): 159 to 164 s each on 16 vCPUs (AMD EPYC).", "optB88-vdW single point on a slab in our DFT code, with a search for lower electronic states, 2 runs (84 to 90 atoms): 56 to 65 s each on 16 vCPUs (AMD EPYC).", "RPBE single point on a slab in our DFT code, with a search for lower electronic states, 2 runs (84 to 90 atoms): 50 to 79 s each on 16 vCPUs (AMD EPYC, Intel Xeon).", "rev-vdW-DF2 force constants of an adsorbate by finite differences in our DFT code (90 atoms): 1,205 s on 16 vCPUs (Intel Xeon)."]}